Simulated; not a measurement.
{"formula": "Cs2UBr6", "space_group": "Fm-3m", "property": "lattice thermal conductivity", "of": {"temperature_K": 600}, "method": {"name": "the phonons' Boltzmann equation with three-phonon, four-phonon and isotope scattering but none by spins, and wave-like tunnelling between branches, on forces from r²SCAN+U", "program": "The DFT code, phono3py 4.13 and FourPhonon 1.3, with our own scripts for the force constants", "known_error": "In our tests near 300 K, some in PBEsol, crystals that were too anharmonic for this method or had imaginary modes came out at 0.3 to 4 times the measured value."}, "notes": ["The crystal is taken as perfectly ordered, and any mixing of its elements on one kind of site, as in a solid solution, would usually lower the conductivity, and greatly if their masses differ widely.", "Wavevectors q are in the reciprocal axes of the conventional cell.", "The vibrations are calculated without spin–orbit coupling, which can shift them with such heavy atoms.", "The remaining notes are on the crystal's structure and ground state.", "The ground state's moments on uranium are the spins alone, without the orbital moments that spin–orbit coupling brings. The real moments on uranium, and their order, may be quite different, or they may vanish.", "In our tests on UO₂, CeO₂ and CeF₃, the gap in r²SCAN+U was about 1 to 3 eV too narrow (against the measured gaps in Chen and Kaltsoyannis, J. Phys. Chem. C 126, 11426, 2022; Lukens et al., Chemical Science, 2023; and Itoh et al., Journal of Luminescence, 2009).", "With spin–orbit coupling a gap in r²SCAN+U is usually too narrow, so it needn't be nearer the real one than the gap without.", "r²SCAN+U can choose the wrong magnetic order, or give one to a crystal that really has none.", "With a U, an order of the f orbitals can distort a crystal far more than it really does."], "caution": "Some of these results are doubtful; see the notes after them.", "structure": {"cell": {"a": 11.227}, "sites": [["Cs", "8c", 0.25, 0.25, 0.25], ["U", "4a", 0, 0, 0], ["Br", "24e", 0.2482, 0, 0]], "relaxed_in": "r²SCAN+U (U = 1 eV on uranium)", "starting_structure": "a calculated one from the Materials Project"}, "values": {"conductivity_W_per_m_K": null}, "ground_state": {"method": "r²SCAN+U", "program": "dft", "energy_above_hull_meV_per_atom": 0, "magnetic_order": "ferromagnetic", "kind_of_order_is_decided_in_this_method": false}, "notes_on_the_results": {"notes": ["The conductivity isn't settled, since in displacements as large as thermal motion's at 600 K the cubic forces are 37.8% of the harmonic ones, and we trust force constants of the lattice at rest only up to 30%. The fitted force constants give no imaginary phonon.", "Its phonons' widths are on average 52.4% of their frequencies, counting none as over 100%, where we trust this perturbation theory only up to 8%. Without four-phonon scattering, whose calculated rates are unsure once they are so high, the mean width would be 20.7%. The solution itself came to 0.14 W/(m K), as a mean over directions. That and the figures below may be far off, and count as no values. In our tests, crystals that were too anharmonic mostly came out at 0.4 to 0.9 times their measured conductivities, but CuI at 4 times. The force constants were fitted to the forces in 56 randomly displaced supercells, with Born charges found by perturbation theory with PBEsol+U, on the crystal as relaxed in that, with a U of 4 eV on uranium.", "The forces are those of the ferromagnetic state that was calculated, at 0 K. Its spins or orbitals then have less symmetry than the crystal, so the fit averages the force constants over their domains, and misses the harmonic forces by 2.5%. Heat that the spins carry is left out, and so is their scattering of phonons. That scattering would lower the lattice's part, above all where the spins are disordered. In our test at 300 K, MnF₂, MnO and MnTe, and NiO and Fe₂O₃ with a U, came out at 0.7 to 1.4 times their measured conductivities, but Cr₂O₃ at 3.4 times.", "The heat capacity is 1.05 MJ/(m³ K). In displacements as large as classical thermal motion's, the cubic forces are 38% of the harmonic ones. The strongest bonds set that figure, which says little of a loosely held atom. Over all the modes, most of which carry little heat, the phonons' widths are on average 52.4% of their frequencies, and would be 20.7% without four-phonon scattering. Four-phonon collisions make 43% of the scattering of those that carry the heat.", "Half of the heat is carried by phonons below 18 cm⁻¹, and nine tenths below 160, in a spectrum that reaches 205 and whose widest gap runs from 84 to 143. Half is carried by free paths of over 0.91 nm, in modes that hold 1.7% of the heat capacity. Half is carried by phonons that are faster than 0.97 km/s, and half by those that live longer than 0.89 ps. These medians follow whichever modes still carry the heat, so more scattering can raise them.", "By frequency, in steps of 20 cm⁻¹ from zero, the shares of the heat are 55, 26, 2, 2, 0, 0, 0, 6, 0 and 8%, with 2% above 200. By branch, counted from the lowest at each wavevector, the first 6 carry 25, 26, 17, 6, 2 and 4%, and the other 21 together 20%.", "These are the 8 modes with the largest shares of the heat on this mesh of 1,331 wavevectors, each with its number of equivalent wavevectors, its frequency, speed and lifetime, and their joint share: branch 3 at q = (1/11, 1/11, 1/11), ×8, 10 cm⁻¹, 2.0 km/s, 3.9 ps, 5.0%; branch 1 at q = (1/11, 1/11, 1/11), ×8, 5 cm⁻¹, 0.97 km/s, 14 ps, 4.2%; branch 2 at q = (1/11, 1/11, 1/11), ×8, 5 cm⁻¹, 0.97 km/s, 14 ps, 4.2%; branch 3 at q = (2/11, 0, 0), ×6, 10 cm⁻¹, 1.8 km/s, 5.8 ps, 4.1%; branch 1 at q = (3/11, 1/11, 1/11), ×24, 9 cm⁻¹, 1.1 km/s, 3.0 ps, 2.8%; branch 3 at q = (2/11, 2/11, 0), ×12, 15 cm⁻¹, 1.8 km/s, 2.0 ps, 2.5%; branch 1 at q = (2/11, 2/11, 0), ×12, 7 cm⁻¹, 0.87 km/s, 8.2 ps, 2.4%; branch 1 at q = (2/11, 0, 0), ×6, 7 cm⁻¹, 1.2 km/s, 5.1 ps, 1.6%. The modes nearest Γ also stand for the longer waves that the mesh misses, so their shares, and those of the lowest frequencies, depend on the mesh. The four-phonon rates are sampled at random, so the lifetime and share of a mode that is scattered mostly that way can be far off.", "It would be 40% higher without four-phonon scattering, the same with one isotope of each element, and the same by relaxation times, which treat every collision as resisting the flow. Tunnelling between modes gives 71% of it, or 0.10 W/(m K), which is left out of the shares of the heat above. Our own correction for the longest sound waves, which phono3py's mesh samples poorly, gives 3% of the conductivity. In grains of 100 nm, whose walls scatter every phonon, it is 0.13 W/(m K), or 93% as much. That includes 0.10 W/(m K) of tunnelling, which was calculated again with the walls' scattering added to the modes' widths. Of the heat in those grains, tunnelling aside, half is carried below 19 cm⁻¹ and nine tenths below 182, and the lowest three branches carry 67%. Tunnelling isn't calculated again for the mean values without four-phonon scattering and with one isotope of each element, but is held at 0.10 W/(m K).", "By the fitted force constants, the lowest optical mode at Γ is 19 cm⁻¹, with 100% of its kinetic energy on Br; and the lowest mode of the waves that double the cell, at L, is 18 cm⁻¹, moving the atoms mostly across the wavevector, with 50% of its kinetic energy on Br, 29% on U and 21% on Cs. Under 40 cm⁻¹ the fit can be off by tens of cm⁻¹, and can hide a weak instability. A mode can be low because its atoms are heavy, so these shares needn't show which atom is held most loosely.", "At 600 K its phonons are strongly damped. Heat then also shifts their frequencies, which is left out, and can change the value by a third or more.", "A separate calculation of its harmonic spectrum, by frozen waves, found no imaginary mode at its own wavevectors.", "The remaining notes are on the crystal's structure and ground state.", "The crystal's relaxation began in space group I4/mmm with 9 atoms in the primitive cell, and ended within 0.03 Å of the higher symmetry of space group Fm-3m.", "The magnetic order is undecided, since the lowest states are too close to rank with confidence. The spins lie 7.9 Å or more apart and hardly couple, so they would be paramagnetic at all but the lowest temperatures.", "The gap depends on the order: in r²SCAN+U and on the same k-points, another state, with opposed spins and no net moment, has a gap that is 0.09 eV wider.", "An order of the f orbitals strains the crystal by up to 0.4% and shifts atoms by up to 0.01 Å, which is averaged out in the structure that is given."]}, "run_times": {"this_property": ["Drawing of randomly displaced supercells: 1 s on 4 vCPUs (AMD EPYC).", "r²SCAN+U single point, 52 runs (spin-polarised): from 1.7 min (36 atoms, 4 k-points) to 26 min (36 atoms, 2×2×2 k-mesh) on 16 vCPUs, summing to 7.5 h.", "r²SCAN+U single point, 2 runs (45 atoms, spin-polarised): 18 min (2×2×2 k-mesh) and 21 min (12 k-points) on 32 vCPUs.", "r²SCAN+U single point, 6 runs (27 atoms, 4 k-points, spin-polarised): 3.8 to 34 min each on 4 vCPUs (AMD EPYC), summing to 77 min.", "PBEsol+U single point, 4 runs (9 atoms, spin-polarised): from 11 s (16 k-points, light settings) to 53 s (3×3×3 k-mesh) on 4 vCPUs (AMD EPYC), summing to 94 s.", "PBEsol+U search for the lowest filling of the orbitals, 2 runs (9 atoms, 2×2×2 k-mesh, spin-polarised, light settings): 11 s to 2.5 min each on 4 vCPUs (AMD EPYC).", "PBEsol+U relaxation (9 atoms, 3×3×3 k-mesh, spin-polarised, 12 steps): 5.3 min on 4 vCPUs (AMD EPYC).", "PBEsol+U relaxation (9 atoms, 5×5×5 k-mesh, spin-polarised, 2 steps): 65 s on 16 vCPUs (AMD EPYC).", "PBEsol+U single point with band energies, 3 runs (9 atoms, 5×5×5 k-mesh, spin-polarised): from 14 s (bands at 34 k-points) to 19 s (bands at 83 k-points) on 16 vCPUs (AMD EPYC), summing to 50 s.", "PBEsol+U DFPT permittivity and Born charges with their ground state (9 atoms, 48 k-points, 96-point k-mesh for the field's response in a reduced basis, 576-point k-mesh for the sum of the electric susceptibility, spin-polarised): 3.4 min on 16 vCPUs (AMD EPYC).", "phono3py and FourPhonon, phonon Boltzmann transport with three-phonon scattering and randomly sampled four-phonon processes, after a fit of force constants to given forces (9 atoms, 1,331 three-phonon q-points): 77 s on 16 vCPUs (AMD EPYC).", "Together these used 148 vCPU-hours."]}}